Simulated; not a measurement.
{"formula": "BaZnGa2", "space_group": "R-3m", "property": "Bader charges", "method": {"name": "r²SCAN, with Bader's analysis of the density", "program": "our DFT code", "known_error": "In our tests on over 100 crystals, our DFT code's and VASP's mean charges of an element differed by 0.01 e in the median, and by about 0.3 e at most, in perchlorates, where our DFT code's match a calculation with all the electrons."}, "notes": ["A Bader charge is not an oxidation state: in a salt it's usually smaller, and in an alloy it also counts how the atoms share the space.", "Our own script averages the atoms' charges, and gives any maximum of the density on a bond between two like atoms of a non-metal or metalloid to those atoms.", "Electrons between the atoms, as in an electride, count as an atom's unless the density has a maximum there."], "values": {"mean_charges_e": {"Ba": 1.18, "Zn": -0.23, "Ga": -0.48}, "mean_basin_volumes_Å3": {"Ba": 30.0, "Zn": 20.1, "Ga": 25.3}}, "structure": {"cell": {"a": 4.335, "c": 18.562}, "sites": [["Ba", "3a", 0, 0, 0], ["Zn", "3b", 0, 0, 0.5], ["Ga", "6c", 0, 0, 0.2078]], "relaxed_in": "r²SCAN", "starting_structure": "a calculated one from the Alexandria database"}, "ground_state": {"method": "r²SCAN", "program": "our DFT code", "energy_above_hull_meV_per_atom": 96, "magnetic_order": "none"}, "run_times": {"this_property": ["Our DFT code, r²SCAN single point with Bader charges (4 atoms, 2,560 k-points): 25 s on 4 vCPUs (AMD EPYC)."]}}